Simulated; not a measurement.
{"molecule": "ScBr", "what": "How scandium monobromide ionises, takes up an electron and breaks into ions, in the gas", "formula": "BrSc", "about": "Each species is calculated as one molecule in vacuum, in its lowest form found. Molecules are chosen to fill series, and some have never been made.", "series": ["The ions of MBr, in the gas", "The ions of ScX, in the gas", "The ions of ScBrₙ, in the gas", "Ions by the loss of Br from MBr, in the gas", "Ions by the loss of X from ScX, in the gas", "Ions by the loss of Br from ScBrₙ, in the gas"], "method": {"program": "PySCF 2.15.1, with density fitting. Our own code converges most of its orbitals, by direct minimisation, moves the atoms, and does some of its sums in a faster order.", "structures": "Relaxed in ωB97X-D3(BJ) and def2-TZVP (def2-SVP on C and H past 12 atoms), with core potentials beyond Kr, and with diffuse s and p functions for an anion. Differences of its forces gave the harmonic vibrations. Hirshfeld's charges and spins rest on spherical, spin-restricted Hartree–Fock atoms in their ground configurations, with fractional fillings.", "search": "A neutral's shapes, conformers and spins were searched with the learned potential OrbMol-v2, and then with DFT. Each ion was relaxed in its likely spins, first in def2-SVP, from the neutral's structure, from forms that the potential proposed and, with up to 8 atoms, from stretched and bent ones. It's the lowest form that any start reached, even if its bonds changed. Other isomers weren't searched for, and may lie lower.", "energies": "Differences of single points on those structures, with all electrons and scalar relativity (X2C), in x2c-TZVPPall with diffuse s, p and d functions (on H, x2c-TZVPall with a diffuse s). Each electronic state is the lowest found in ωB97X-D3(BJ), and the other methods start from it. Open shells are unrestricted, and so is a singlet where that was found to lower it. The main method is ωB97M-V, whose VV10 term is added after convergence, and B2GP-PLYP is a double hybrid. Each species has the spin that is lowest in ωB97M-V, unless all three other functionals put another lower. PBE0, and r²SCAN more so, tend to spread a hole or an extra electron too widely, which makes such ions too stable. An anion counts only if it holds its electron, in ωB97M-V and at its own structure, since the energy of one that doesn't depends on the basis.", "CCSD(T)": "On BHandHLYP's determinant of the same state, in x2c-QZVPPall with diffuse s to f functions (on H, x2c-TZVPPall with diffuse s and p). The empty orbitals are cut to the natural ones with fillings over about 10⁻⁴, and MP2 adds the rest. The valence is correlated, with the outer core of groups 1 to 12 and the filled d shell of groups 13 and 14. It isn't extrapolated to a complete basis.", "shared_terms": "Every method's value includes the same spin–orbit shift, from two-component X2C with Boettger's screening, in a split-valence basis, with 30% exact and 70% non-collinear Slater exchange, whose spin part is scaled where a transition metal's spin would otherwise change. In tests that scaling itself lowered a state by up to 0.14 eV (2% of an ionisation energy), and which states had it isn't recorded. The shift can also miss much of a degenerate level's lowering, which matters most in small radicals of heavy metals. Adiabatic values and thresholds are for 0 K, with the same unscaled zero-point energies. Vertical ones have none. An affinity is positive where the anion lies below the neutral.", "neutrals_whose_search_was_refined_in_PBE0-D3(BJ)_in_dft": ["ScBr"]}, "checks_against_measurements": ["On 24 measured vertical ionisation energies of transition metals' compounds (d⁰ and d¹⁰ halides and oxides, metallocenes and two carbonyls), ωB97M-V is off by a mean of 0.22 eV (2.3%), which passes the limit of 5% that was set beforehand, as do its trends. It had no case like this one, so this counts as unchecked.", "On 23 measured adiabatic ionisation energies of transition metals' compounds (small oxides, carbonyls, Cp compounds and three monofluorides), ωB97M-V is off by a mean of 0.22 eV (2.9%), which passes the limit of 5% that was set beforehand, as do its trends. It had no case like this one, so this counts as unchecked.", "On 36 measured adiabatic electron affinities of transition metals' compounds (mostly oxides and carbonyls, with only two halides), ωB97M-V is off by a mean of 0.20 eV (9.8%), which passes the limit of 12% that was set beforehand, as do its trends. It had no case like this one, so this counts as unchecked.", "On 14 measured vertical detachment energies (two thirds of them of metal halides' closed-shell anions), ωB97M-V is off by a mean of 0.13 eV (2.7%), but that is too few to judge. It gave no value for 1 more. Its mean signed error is -2.0%, and its largest is 0.22 eV. Its differences between related molecules are 17% off, and 5 of the 5 that are clearly not zero have the right sign. The other methods' mean errors are PBE0-D3(BJ) 11.1% on 14, r²SCAN-D4 15.0% on 14, B2GP-PLYP-D3(BJ) 5.4% on 14, CCSD(T) 1.2% on 14.", "On 16 measured thresholds of dissociative ionisation (of halomethanes, three hydrides and three carbonyls), ωB97M-V is off by a mean of 0.25 eV (2.1%), which passes the limit of 3% that was set beforehand, as do its trends. It had no case like this one, so this counts as unchecked.", "Vertical affinities and the other thresholds have no check of their own."], "check_of_the_search": "120 of these molecules, of up to 25 atoms, were drawn at random and calculated again from other starts, with twice the search. Of 63 main-group ones, 59 kept their ionisation energies and adiabatic affinity within 0.05 eV (about 0.5% of an ionisation energy), and in 1 a value changed by over 0.2 eV or only one search found the ion. Of 57 with a transition metal, 54 kept their ionisation energies and adiabatic affinity within 0.05 eV (about 0.5% of an ionisation energy), and in none a value changed by over 0.2 eV or only one search found the ion.", "check_in_a_second_code": "Psi4 1.11 repeated ωB97M-V's single points for 56 small molecules drawn at random, from its own first guess and with no search for the electronic state. Of 99 adiabatic ionisation energies and affinities, 88 agree within 0.02 eV (about 0.2% of an ionisation energy, or 1% of an affinity), and 9 differ by over 0.1 eV. In 8 of those Psi4's total energies are the higher, as they would be if it stopped in a higher state. The median difference is 0.3 meV. ", "doubts": ["Some of these results are doubtful; see the notes after them."], "ionisation": {"vertical_ionisation_energy": {"eV": {"ωB97M-V": 6.42, "PBE0-D3(BJ)": 6.55, "r²SCAN-D4": 6.58, "B2GP-PLYP-D3(BJ)": 6.5, "CCSD(T)": 6.54}, "agreement": "They agree on its sign, and span 0.16 eV (2% of ωB97M-V's).", "of_which_eV": {"spin–orbit": 0.0}}, "adiabatic_ionisation_energy": {"eV": {"ωB97M-V": 6.37, "PBE0-D3(BJ)": 6.48, "r²SCAN-D4": 6.54, "B2GP-PLYP-D3(BJ)": 6.46, "CCSD(T)": 6.49}, "agreement": "They agree on its sign, and span 0.17 eV (3% of ωB97M-V's).", "of_which_eV": {"zero-point": 0.0, "spin–orbit": 0.0}}, "the_ion's_relaxation_from_the_neutral's_structure_in_ωB97M-V_eV": -0.06, "the_orbital_that_is_emptied_in_ωB97M-V": {"percent_on": {"Sc 4s": 81, "Sc 3d": 6, "beyond the free atoms' filled and partly filled shells": 10}, "rms_radius_Å": 2.0, "without_that_electron_it_is_a": "doublet"}}, "attachment": {"vertical_electron_affinity": {"eV": {"ωB97M-V": 1.19, "PBE0-D3(BJ)": 1.06, "r²SCAN-D4": 0.98, "B2GP-PLYP-D3(BJ)": 1.14, "CCSD(T)": 1.34}, "agreement": "They agree on its sign, and span 0.36 eV (30% of ωB97M-V's).", "of_which_eV": {"spin–orbit": 0.0}}, "adiabatic_electron_affinity": {"eV": {"ωB97M-V": 1.25, "PBE0-D3(BJ)": 1.11, "r²SCAN-D4": 1.02, "B2GP-PLYP-D3(BJ)": 1.21, "CCSD(T)": 1.4}, "agreement": "They agree on its sign, and span 0.38 eV (30% of ωB97M-V's).", "of_which_eV": {"zero-point": 0.0, "spin–orbit": 0.0}}, "anion's_vertical_detachment_energy": {"eV": {"ωB97M-V": 1.29, "PBE0-D3(BJ)": 1.17, "r²SCAN-D4": 1.08, "B2GP-PLYP-D3(BJ)": 1.25, "CCSD(T)": 1.44}, "agreement": "They agree on its sign, and span 0.36 eV (28% of ωB97M-V's).", "of_which_eV": {"spin–orbit": 0.0}}, "the_ion's_relaxation_from_the_neutral's_structure_in_ωB97M-V_eV": -0.06, "the_extra_electron's_orbital_in_the_relaxed_anion_in_ωB97M-V": {"percent_on": {"Sc 4s": 79, "beyond the free atoms' filled and partly filled shells": 15}, "rms_radius_Å": 2.6, "without_that_electron_it_is_a": "triplet"}}, "breaking": {"a_threshold_is": "The least energy that an electron has to bring, for two parts at rest in their lowest forms. An ion can appear later than that, since no barrier or rate of breaking is calculated, and attachment happens only at the molecule's resonances, which aren't calculated either. A negative threshold means that the step gives out energy. To break a bond into neutrals or an ion pair, an electron usually has to excite the molecule first, which can take several eV more than the energy given. Only the breaks that are listed were calculated, and another, such as one within a ligand or the loss of H2 or HX, may need less.", "breaks": [{"parts": [{"species": "Sc", "name": "scandium atom", "spins": {"Sc": "doublet", "Sc⁺": "triplet"}, "in_ωB97M-V_eV": {"adiabatic ionisation energy": 6.47}, "notes": ["The lowest form found of Sc⁻ doesn't hold its electron in ωB97M-V."]}, {"species": "Br", "name": "bromine atom", "spins": {"Br": "doublet", "Br⁺": "triplet", "Br⁻": "singlet"}, "in_ωB97M-V_eV": {"adiabatic ionisation energy": 11.71, "adiabatic electron affinity": 3.23}}], "thresholds": [{"bond dissociation energy at 0 K": "ScBr → Sc + Br", "eV": {"ωB97M-V": 3.69, "PBE0-D3(BJ)": 4.09, "r²SCAN-D4": 4.38, "B2GP-PLYP-D3(BJ)": 3.82, "CCSD(T)": 3.69}, "agreement": "They agree on its sign, and span 0.69 eV (19% of ωB97M-V's).", "of_which_eV": {"zero-point": -0.02, "spin–orbit": -0.15}}, {"dissociative ionisation": "e⁻ + ScBr → Sc⁺ + Br + 2 e⁻", "eV": {"ωB97M-V": 10.16, "PBE0-D3(BJ)": 10.42, "r²SCAN-D4": 10.51, "B2GP-PLYP-D3(BJ)": 10.28, "CCSD(T)": 10.25}, "agreement": "They agree on its sign, and span 0.35 eV (3% of ωB97M-V's).", "of_which_eV": {"zero-point": -0.02, "spin–orbit": -0.15}, "dissociation_energy_of_ScBr⁺_into_these_in_ωB97M-V_eV": 3.79}, {"dissociative ionisation": "e⁻ + ScBr → Sc + Br⁺ + 2 e⁻", "eV": {"ωB97M-V": 15.4, "PBE0-D3(BJ)": 15.84, "r²SCAN-D4": 16.19, "B2GP-PLYP-D3(BJ)": 15.49, "CCSD(T)": 15.37}, "agreement": "They agree on its sign, and span 0.82 eV (5% of ωB97M-V's).", "of_which_eV": {"zero-point": -0.02, "spin–orbit": -0.2}, "dissociation_energy_of_ScBr⁺_into_these_in_ωB97M-V_eV": 9.03}, {"dissociative attachment": "e⁻ + ScBr → Sc + Br⁻", "eV": {"ωB97M-V": 0.46, "PBE0-D3(BJ)": 0.83, "r²SCAN-D4": 1.05, "B2GP-PLYP-D3(BJ)": 0.58, "CCSD(T)": 0.43}, "agreement": "They agree on its sign, and span 0.62 eV (135% of ωB97M-V's).", "of_which_eV": {"zero-point": -0.02, "spin–orbit": 0.0}, "dissociation_energy_of_ScBr⁻_into_these_in_ωB97M-V_eV": 1.71}, {"ion pair": "e⁻ + ScBr → Sc⁺ + Br⁻ + e⁻", "eV": {"ωB97M-V": 6.93, "PBE0-D3(BJ)": 7.16, "r²SCAN-D4": 7.18, "B2GP-PLYP-D3(BJ)": 7.05, "CCSD(T)": 6.99}, "agreement": "They agree on its sign, and span 0.25 eV (4% of ωB97M-V's).", "of_which_eV": {"zero-point": -0.02, "spin–orbit": 0.0}}]}], "notes": ["In ωB97M-V the lowest dissociative ionisation here is e⁻ + ScBr → Sc⁺ + Br + 2 e⁻, at 10.16 eV. It's the lowest in the other methods too."]}, "structures": [{"species": "ScBr", "spin": "triplet", "⟨S²⟩_in_ωB97M-V": 2.0, "spins_relaxed": ["singlet", "triplet"], "electronic_energies_of_other_low_spins_over_this_one_eV": {"singlet": {"ωB97M-V": -0.06, "PBE0-D3(BJ)": 0.1, "r²SCAN-D4": 0.08, "B2GP-PLYP-D3(BJ)": 0.0, "note": "This is a mixture of spins (⟨S²⟩ is 0.44 in ωB97M-V), so the pure singlet's gap may differ much."}}, "in_ωB97X-D3(BJ)": {"parts": [{"part": "Sc", "count": 1, "Hirshfeld_charge_e": 0.3, "Hirshfeld_spin": 1.97}, {"part": "Br", "count": 1, "distances_Å": {"Sc–Br": 2.469}, "Hirshfeld_charge_e": -0.3, "Hirshfeld_spin": 0.03}], "zero_point_energy_eV": 0.019, "harmonic_wavenumbers_cm⁻¹": "314", "atoms_Å": "Sc 0.000 0.000 0.000; Br -2.134 0.475 1.147"}}, {"species": "ScBr⁺", "spin": "doublet", "⟨S²⟩_in_ωB97M-V": 0.75, "starts_relaxed": {"by DFT": 4}, "in_ωB97X-D3(BJ)": {"parts": [{"part": "Sc", "count": 1, "Hirshfeld_charge_e": 1.11, "Hirshfeld_spin": 1.0}, {"part": "Br", "count": 1, "distances_Å": {"Sc–Br": 2.367}, "Hirshfeld_charge_e": -0.11, "Hirshfeld_spin": -0.01}], "zero_point_energy_eV": 0.024, "harmonic_wavenumbers_cm⁻¹": "383", "atoms_Å": "Sc 0.000 0.000 0.000; Br -2.060 0.408 1.092"}}, {"species": "ScBr⁻", "spin": "doublet", "⟨S²⟩_in_ωB97M-V": 0.76, "spins_relaxed": ["doublet", "quartet"], "starts_relaxed": {"by DFT": 5}, "in_ωB97X-D3(BJ)": {"parts": [{"part": "Sc", "count": 1, "Hirshfeld_charge_e": -0.56, "Hirshfeld_spin": 0.99}, {"part": "Br", "count": 1, "distances_Å": {"Sc–Br": 2.587}, "Hirshfeld_charge_e": -0.44, "Hirshfeld_spin": 0.01}], "zero_point_energy_eV": 0.015, "harmonic_wavenumbers_cm⁻¹": "240", "atoms_Å": "Sc 0.000 0.000 0.000; Br -2.212 0.475 1.254"}}], "notes_on_the_results": {"doubts": ["The spin–orbit shift, which is only rough for a transition metal's ions, is 0.20 eV for e⁻ + ScBr → Sc + Br⁺ + 2 e⁻ (and over 0.1 eV for 2 more thresholds).", "The methods disagree on the spin of ScBr: the singlet is lower in ωB97M-V, by up to 0.06 eV. The relaxed ScBr is taken as the triplet in every method.", "In r²SCAN-D4, Sc⁺ slid away from the electronic state that it started in."]}, "run_times": ["ωB97X-D3(BJ) relaxations of a neutral species, with its vibrations, and its single points in four functionals and with spin–orbit coupling, and its ions at that structure, its Hartree–Fock orbitals and its dipole in small fields, in PySCF, 3 runs (1 to 2 atoms): 18 to 400 s each on 4 vCPUs (AMD EPYC).", "CCSD(T) in a quadruple-zeta basis, in PySCF, 8 runs (1 to 2 atoms): 13 to 149 s each on 4 vCPUs (AMD EPYC, Intel Xeon).", "ωB97X-D3(BJ) relaxations of a cation, with its vibrations, and its single points in four functionals and with spin–orbit coupling, in PySCF, 3 runs (1 to 2 atoms): 17 to 114 s each on 4 vCPUs (AMD EPYC).", "ωB97X-D3(BJ) relaxations of an anion, with its vibrations, and its single points in four functionals and with spin–orbit coupling, in PySCF, 2 runs (1 to 2 atoms): 22 to 243 s each on 4 vCPUs (AMD EPYC).", "ωB97X-D3(BJ) relaxations of an anion, in PySCF (1 atoms): 58 s on 4 vCPUs (Intel Xeon)."]}